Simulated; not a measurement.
{"formula": "Pb3Zr2TiO9", "space_group": "Cm", "property": "Seebeck coefficient against doping and temperature", "of": {"carriers": "holes"}, "method": {"name": "Boltzmann equation at a constant relaxation time, on r²SCAN's bands with spin–orbit coupling", "program": "The DFT code and BoltzTraP2 26.3.1", "known_error": "In our only tests with gaps over 1 eV in r²SCAN, on three oxides and TiCoSb, whose gaps reach 2.2 eV, it fell short of all 14 measured coefficients, typically by a third. Our checks add no k-points between the lines that a note describes, so a value can occasionally be off by several times what they show, above all where many bands cross near an edge, as in a supercell."}, "notes": ["Each mass is that of one parabolic band with as many holes and the same conductivity or Seebeck coefficient.", "The values without an axis are for grains of all orientations side by side. In so low a symmetry the axes are the conductivity's principal ones, which are found anew at each doping and temperature.", "While one sign of carrier conducts, the coefficient depends on how the relaxation time changes with energy, and not on its length. The second set of values has scattering in proportion to the density of states, which in doped crystals missed measurements by more, nearly always falling short, and sometimes had the wrong sign.", "Doping only moves the Fermi level in the static crystal's bands, which is crude at 10²¹ per cm³. Phonon drag and polarons are left out, and whether the crystal can be so doped or so heated isn't calculated.", "The remaining notes are on the crystal's structure and ground state.", "In a wide-gap oxide of Ti, V, Nb, Ta, Mo or W, the gap in r²SCAN is typically 0 to 15% below the measured edge of absorption, by our tests.", "With spin–orbit coupling a gap in r²SCAN is usually too narrow, so it needn't be nearer the real one than the gap without."], "values": {"net_doping_per_cm3": [1e+18, 1e+19, 1e+20, 1e+21], "seebeck_coefficient_microvolt_per_K": {"300 K": [484, 289, 131, 60], "600 K": [619, 423, 242, 107], "900 K": [700, 502, 310, 145]}, "seebeck_coefficient_with_scattering_by_density_of_states_microvolt_per_K": {"300 K": [429, 233, 59, 18], "600 K": [517, 320, 133, 25], "900 K": [586, 389, 197, 48]}, "seebeck_coefficient_by_axis_microvolt_per_K": {"best conducting": {"300 K": [476, 280, 112, 77], "600 K": [583, 386, 204, 131], "900 K": [659, 462, 272, 166]}, "second": {"300 K": [488, 294, 144, 48], "600 K": [637, 440, 292, 93], "900 K": [742, 544, 349, 136]}, "third": {"300 K": [504, 311, 167, 52], "600 K": [673, 476, 259, 91], "900 K": [712, 514, 320, 126]}}, "conductivity_over_relaxation_time_1e18_per_ohm_m_s": {"300 K": [0.036, 0.36, 3.4, 27], "600 K": [0.031, 0.31, 3.0, 24], "900 K": [0.025, 0.25, 2.4, 20]}, "conductivity_over_relaxation_time_by_axis_1e18_per_ohm_m_s": {"best conducting": {"300 K": [0.063, 0.63, 5.7, 29], "600 K": [0.047, 0.46, 4.2, 27], "900 K": [0.031, 0.31, 2.9, 23]}, "second": {"300 K": [0.025, 0.25, 2.4, 28], "600 K": [0.024, 0.24, 2.4, 24], "900 K": [0.024, 0.24, 2.4, 20]}, "third": {"300 K": [0.019, 0.19, 2.1, 22], "600 K": [0.023, 0.23, 2.4, 19], "900 K": [0.021, 0.21, 2.0, 16]}}, "fermi_level_below_the_valence_band_top_eV": {"300 K": [-0.08, -0.02, 0.07, 0.23], "600 K": [-0.23, -0.11, 0.03, 0.21], "900 K": [-0.41, -0.23, -0.05, 0.17]}, "conductivity_mass_in_electron_masses": {"300 K": [0.79, 0.79, 0.82, 1.1], "600 K": [0.9, 0.9, 0.94, 1.2], "900 K": [1.1, 1.1, 1.2, 1.4]}, "seebeck_mass_in_electron_masses": {"300 K": [0.93, 0.93, 1.1, 2.0], "600 K": [1.3, 1.3, 1.5, 2.0], "900 K": [1.6, 1.7, 1.7, 1.9]}, "highest_power_factor_over_relaxation_time_1e10_W_per_m_K2_s": {"300 K": 11, "600 K": 28, "900 K": 42}, "doping_at_that_power_factor_per_cm3": {"300 K": 5e+20, "600 K": 7e+20, "900 K": 8e+20}, "seebeck_coefficient_at_that_power_factor_microvolt_per_K": {"300 K": 85, "600 K": 130, "900 K": 158}, "with_a_coefficient_of_at_least_100_microvolt_per_K": {"highest_power_factor_over_relaxation_time_1e10_W_per_m_K2_s": {"300 K": 9.9}, "doping_at_that_power_factor_per_cm3": {"300 K": 3e+20}, "seebeck_coefficient_at_that_power_factor_microvolt_per_K": {"300 K": 100}}, "gap_of_these_bands_eV": 3.06}, "structure": {"cell": {"a": 5.96, "b": 5.84, "c": 12.179, "beta": 90.65}, "sites": [["Pb", "2a", 0, 0, 0], ["Pb", "2a", 0.0036, 0, 0.3425], ["Pb", "2a", 0.0024, 0, 0.6864], ["Zr", "2a", 0.4472, 0, 0.1843], ["Zr", "2a", 0.4486, 0, 0.5276], ["Ti", "2a", 0.4715, 0, 0.8564], ["O", "2a", 0.3997, 0, 0.0159], ["O", "2a", 0.403, 0, 0.7053], ["O", "2a", 0.4046, 0, 0.3602], ["O", "4b", 0.1586, 0.2517, 0.8633], ["O", "4b", 0.1656, 0.2363, 0.1965], ["O", "4b", 0.1679, 0.2369, 0.5393]], "relaxed_in": "r²SCAN", "starting_structure": "a calculated one from the Materials Project"}, "ground_state": {"method": "r²SCAN", "program": "dft", "energy_above_hull_meV_per_atom": 32, "magnetic_order": "none"}, "notes_on_the_results": {"notes": ["The bands have a gap of 3.06 eV, against a gap of 3.26 eV without spin–orbit coupling.", "The sums count the calculated bands' states within 1.2 eV of the band edges, with BoltzTraP2's limit on the Fermi function's argument (fd._FD_XMAX) set to 60. For the second set, our script finds the mean squared velocity at each energy in bins of 0.005 meV, on up to eight randomly shifted k-meshes.", "BoltzTraP2 interpolated the bands from 1,518 k-points that symmetry leaves distinct, and misses further points near the edges by about 1 meV. The crystal's lattice planes lie up to 12.2 Å apart, so each k-point near a band edge was put on a line of 16 across the zone, at right angles to those planes. As a check, the sums were repeated with lines of half as many, and with a Fourier series that is smoother from one line to the next, each time with other random shifts. That changes the given tables of Seebeck coefficients and conductivities by 1% or less, with a coefficient's size taken as at least 86 μV/K and at most 500.", "The highest power factor is sought among the dopings of 10¹⁷ to 10²¹ per cm³ that give the coefficient the carriers' own sign, and leave the Fermi level within 0.5 eV of the gap. At 300 K its coefficient is under 100 μV/K in size, so the carriers' own conduction of heat would leave a poor thermoelectric."]}, "run_times": {"this_property": ["r²SCAN+SOC single point with band energies, 8 runs (15 atoms, 50 k-points): from 43 s (bands at 60 k-points) to 5.3 min (bands at 246 k-points) on 16 vCPUs, summing to 24 min.", "BoltzTraP2, band interpolation and Boltzmann transport, 3 runs (15 atoms, 26 bands): from 59 s (763 irreducible k-points) to 2.0 min (1,518 irreducible k-points) on 4 vCPUs (AMD EPYC), summing to 4.7 min.", "Together these used 6.7 vCPU-hours."]}}